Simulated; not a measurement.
{"formula": "CePt2Sn", "space_group": "P6_3/mmc", "property": "plasma frequency and Fermi velocity", "method": {"name": "r²SCAN", "program": "The DFT code and BoltzTraP2 26.3.1", "known_error": "In our tests on 28 metals, its plasma frequencies missed the measured ones by 13% in the median and were mostly too high, most of all in the magnets Fe and FeSn, at 1.7 and 2.6 times the measured."}, "notes": ["BoltzTraP2 interpolated the bands from 1286 irreducible k-points. The sums over the Fermi surface are at 300 K, without spin–orbit coupling. The plasma frequency is Drude's, unscreened. All electrons are taken to have one mean free path λ, which isn't calculated. Correlations that make electrons heavier are left out.", "These are the figures of the magnetic order that is given, and can change much with that order.", "Where Ce's 4f states lie at the Fermi level, their correlation can make the real velocity and plasma frequency far lower.", "The remaining notes are on the crystal's structure and ground state.", "r²SCAN leaves the 4f electron of trivalent Ce at the Fermi level, which can make an insulator a metal. A partly filled 4f shell has several states in r²SCAN, and a calculation can end in one that is up to 0.1 eV per atom above the lowest.", "r²SCAN can give a metal moments that are too large, or that the real one lacks, and can choose the wrong order."], "caution": "The crystal's structure or ground state is in some doubt; see the notes after the results.", "structure": {"cell": {"a": 4.588, "c": 9.316}, "sites": [["Ce", "2c", "1/3", "2/3", 0.25], ["Pt", "4f", "1/3", "2/3", 0.5863], ["Sn", "2a", 0, 0, 0]], "relaxed_in": "r²SCAN", "starting_structure": "a calculated one from the Alexandria database"}, "values": {"plasma_frequency_eV": 3.42, "rms_fermi_velocity_1e5_m_per_s": 2.79, "resistivity_times_mean_free_path_1e-16_ohm_m2": 15.8, "lowest_plasma_frequency_eV": 1.77, "highest_plasma_frequency_eV": 3.99, "resistivity_times_mean_free_path_along_best_axis_1e-16_ohm_m2": 12.2, "resistivity_times_mean_free_path_along_worst_axis_1e-16_ohm_m2": 39.4}, "ground_state": {"method": "r²SCAN", "program": "dft", "energy_above_hull_meV_per_atom": 11, "magnetic_order": "antiferromagnetic", "kind_of_order_is_decided_in_this_method": false}, "notes_on_the_results": {"notes": ["The plasma frequency is 3.99 eV in the ab plane and 1.77 along c, with a root mean square of 3.42. On their own k-mesh, these sums have 1.22 states per eV and atom at the Fermi level.", "The resistivity times λ is 12.2 × 10⁻¹⁶ Ω m² in the ab plane and 39.4 along c, with a harmonic mean of 15.8.", "The remaining notes are on the crystal's structure and ground state.", "The magnetic order is undecided, since the lowest states are too close to rank with confidence."]}, "run_times": {"this_property": ["r²SCAN single point with band energies, 13 runs (16 atoms, 288 k-points, spin-polarised): from 18 s (bands at 36 k-points) to 3.4 min (bands at 320 k-points) on 16 vCPUs, summing to 18 min.", "BoltzTraP2, band interpolation and Boltzmann transport, 5 runs (16 atoms): from 6 s (26 bands, 36 irreducible k-points) to 18 s (28 bands, 1,286 irreducible k-points) on 4 vCPUs (Intel Xeon), summing to 46 s.", "Together these used 4.9 vCPU-hours."]}}